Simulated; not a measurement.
{"series": "Reductive elimination of H–NEtMe from MH3(NEtMe), in the gas", "what_changes": "the central atom, M", "about": "These values are gathered from the members' own records, and the series may have further members that aren't given here. A pair of members is compared in the methods that have both. The methods disagree on it if two put it in opposite orders, each by more than any stated margin, and it's otherwise too close to tell if one is within that margin. Signs are counted likewise. A percentage is null where the mean size is within the margin. Agreement between methods doesn't show that they're right.", "quantities": [{"quantity": "the reaction's enthalpy at 298 K, in kJ/mol", "methods_and_checks": ["Single points, in Gaussian bases, on PBE0-D3(BJ) structures, with shared vibrational and spin–orbit terms. CCSD(T) is in a triple-zeta basis, with MP2's correction to quadruple zeta. A member may never have been made. The check that follows covers only the members that are marked as within it. On 16 measured enthalpies of reductive elimination (of H2, CH4, SiH4 or a halogen, mostly from groups 13 and 14), ωB97M-V is off by a mean of 11 kJ/mol (3.7%), and passes the marks that were set beforehand."], "members": [{"member": "SiH3(NEtMe)", "ωB97M-V": 266.1, "PBE0-D3(BJ)": 277.9, "r²SCAN-D4": 286.5, "ωB97M(2)": 271.2, "CCSD(T)": 268.8}, {"member": "GeH3(NEtMe)", "ωB97M-V": 137.7, "PBE0-D3(BJ)": 149.5, "r²SCAN-D4": 158.4, "ωB97M(2)": 151.0, "CCSD(T)": 147.3}, {"member": "SnH3(NEtMe)", "ωB97M-V": 63.5, "PBE0-D3(BJ)": 65.6, "r²SCAN-D4": 71.9, "ωB97M(2)": 68.7, "CCSD(T)": 63.0}], "agreement": {"margin": 4.0, "all methods": {"on_each_member's_sign": {"agree": 3, "disagree": 0}, "on_each_pair's_order": {"agree": 3, "disagree": 0}}, "PBE0-D3(BJ) against ωB97M-V": {"on_each_member's_sign": {"agree": 3, "disagree": 0}, "on_each_pair's_order": {"agree": 3, "disagree": 0}, "mean_difference": 8.57, "mean_absolute_difference_as_percent_of_the_mean_size": 5.5, "mean_absolute_difference_in_changes_between_members_as_percent_of_their_mean_size": 4.8}, "r²SCAN-D4 against ωB97M-V": {"on_each_member's_sign": {"agree": 3, "disagree": 0}, "on_each_pair's_order": {"agree": 3, "disagree": 0}, "mean_difference": 16.5, "mean_absolute_difference_as_percent_of_the_mean_size": 10.6, "mean_absolute_difference_in_changes_between_members_as_percent_of_their_mean_size": 6.1}, "ωB97M(2) against ωB97M-V": {"on_each_member's_sign": {"agree": 3, "disagree": 0}, "on_each_pair's_order": {"agree": 3, "disagree": 0}, "mean_difference": 7.87, "mean_absolute_difference_as_percent_of_the_mean_size": 5.1, "mean_absolute_difference_in_changes_between_members_as_percent_of_their_mean_size": 4.0}, "CCSD(T) against ωB97M-V": {"on_each_member's_sign": {"agree": 3, "disagree": 0}, "on_each_pair's_order": {"agree": 3, "disagree": 0}, "mean_difference": 3.93, "mean_absolute_difference_as_percent_of_the_mean_size": 2.7, "mean_absolute_difference_in_changes_between_members_as_percent_of_their_mean_size": 5.0}}}, {"quantity": "the saddle point's enthalpy over the separate reactants at 298 K, in kJ/mol", "methods_and_checks": ["Single points, in Gaussian bases, on PBE0-D3(BJ) structures, with shared vibrational and spin–orbit terms. CCSD(T) is in a triple-zeta basis, with MP2's correction to quadruple zeta. A member may never have been made. The check that follows covers only the members that are marked as within it. A check on 9 measured activation energies (of β-hydride elimination from alkyls of B, Al and Ga, and of the decay of SiH4, Si2H6 and GeH4) missed its marks, as only 5 gave a saddle in PBE0. With ωB97M-V added for such saddles, 9 of the same cases give one, and ωB97M-V is off by a mean of 10 kJ/mol (6.3%), and most on Si2H6, whose saddle lies under its products. Its changes between like molecules are 83% off, and too few are clear for a verdict."], "members": [{"member": "SiH3(NEtMe)", "ωB97M-V": 274.0, "PBE0-D3(BJ)": 259.1, "r²SCAN-D4": 253.4, "ωB97M(2)": 276.9, "CCSD(T)": 273.8}, {"member": "GeH3(NEtMe)", "ωB97M-V": 215.5, "PBE0-D3(BJ)": 202.5, "r²SCAN-D4": 193.7, "ωB97M(2)": 218.3, "CCSD(T)": 213.2}, {"member": "SnH3(NEtMe)", "ωB97M-V": 188.8, "PBE0-D3(BJ)": 171.2, "r²SCAN-D4": 160.7, "ωB97M(2)": 186.7, "CCSD(T)": 179.3}], "agreement": {"margin": 4.0, "all methods": {"on_each_member's_sign": {"agree": 3, "disagree": 0}, "on_each_pair's_order": {"agree": 3, "disagree": 0}}, "PBE0-D3(BJ) against ωB97M-V": {"on_each_member's_sign": {"agree": 3, "disagree": 0}, "on_each_pair's_order": {"agree": 3, "disagree": 0}, "mean_difference": -15.2, "mean_absolute_difference_as_percent_of_the_mean_size": 6.7, "mean_absolute_difference_in_changes_between_members_as_percent_of_their_mean_size": 5.4}, "r²SCAN-D4 against ωB97M-V": {"on_each_member's_sign": {"agree": 3, "disagree": 0}, "on_each_pair's_order": {"agree": 3, "disagree": 0}, "mean_difference": -23.5, "mean_absolute_difference_as_percent_of_the_mean_size": 10.4, "mean_absolute_difference_in_changes_between_members_as_percent_of_their_mean_size": 8.8}, "ωB97M(2) against ωB97M-V": {"on_each_member's_sign": {"agree": 3, "disagree": 0}, "on_each_pair's_order": {"agree": 3, "disagree": 0}, "mean_difference": 1.2, "mean_absolute_difference_as_percent_of_the_mean_size": 1.1, "mean_absolute_difference_in_changes_between_members_as_percent_of_their_mean_size": 5.9}, "CCSD(T) against ωB97M-V": {"on_each_member's_sign": {"agree": 3, "disagree": 0}, "on_each_pair's_order": {"agree": 3, "disagree": 0}, "mean_difference": -4.0, "mean_absolute_difference_as_percent_of_the_mean_size": 1.8, "mean_absolute_difference_in_changes_between_members_as_percent_of_their_mean_size": 10.9}}}]}